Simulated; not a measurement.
{"formula": "BaAs3", "space_group": "P2_1/c", "property": "refractive index and optical absorption", "method": {"name": "r²SCAN+rVV10 by independent particles, moved to HSE06's gap, without excitons, local fields, phonons or spin–orbit coupling", "program": "dft", "known_error": "In our tests on 54 crystals with direct gaps over 1.2 eV, it missed the refractive index measured below the gap by 3% on average, while Abbe numbers were about a quarter too high, and absorption near the edge was often only half the measured."}, "notes": ["The onsets share the error of HSE06's gap. In our tests on 150 semiconductors to which it gave 1 to 4 eV, HSE06 missed the measured gap by 0.3 eV on average, and was up to about 1 eV too narrow in ionic ones.", "Coordinates of k are in the reciprocal axes of the conventional cell.", "The remaining notes are on the crystal's structure and ground state.", "The gap in r²SCAN+rVV10 is typically 20 to 30% too narrow, by our tests."], "structure": {"cell": {"a": 6.703, "b": 7.969, "c": 8.816, "beta": 104.5}, "sites": [["Ba", "4e", 0.1898, 0.0979, 0.3006], ["As", "4e", 0.1668, 0.7302, 0.5351], ["As", "4e", 0.3059, 0.5244, 0.1872], ["As", "4e", 0.465, 0.6418, 0.4449]], "relaxed_in": "r²SCAN+rVV10", "starting_structure": "a guess, made by putting other elements into another crystal's structure, and relaxing or resizing it with learned potentials"}, "values": {"refractive_index_at_long_wavelengths": 3.26, "electronic_permittivity": 10.6, "refractive_index_at_589_nm": 4.36, "refractive_index_at_589_nm_by_polarisation": {"along a": 4.1, "along b": 4.42, "perpendicular to the ab plane": 4.56}, "birefringence_at_long_wavelengths": 0.278, "birefringence_at_589_nm": 0.453, "abbe_number": null, "onset_of_direct_absorption_at_1_per_μm_eV": 1.81, "onset_above_band_gap_eV": 0.25, "onset_of_direct_absorption_at_10_per_μm_eV": 1.99, "direct_absorption_at_589_nm_per_μm": 18, "efficiency_of_an_ideal_solar_cell_0.5_μm_thick_by_direct_absorption_percent": 22.4}, "ground_state": {"method": "r²SCAN+rVV10", "program": "dft", "energy_above_hull_meV_per_atom": 27, "magnetic_order": "none"}, "notes_on_the_results": {"notes": ["Every transition is moved up by 0.35 eV, which makes the least direct gap 1.79 eV, as in HSE06. The band gap in HSE06 is 1.56 eV, and without phonons nothing is absorbed between the two.", "The transition across r²SCAN+rVV10's least direct gap, at a point near k = (0.49, 0.39, 0.03), is weak: its Kane energy 2|p|²/m is 0.12 eV, as a mean over polarisations. The first transition at that point whose mean Kane energy is 1 eV or more lies 0.47 eV higher.", "The polarisations' onsets lie close together: their spread, from where one reaches 1 per μm to where all do, is 0.02 eV.", "Up to 9 eV, the mean ε₂, smoothed by 0.1 eV, has peaks of 13 at 2.7 eV, 11 at 4.4 eV and 11 at 5.1 eV.", "Light of 589 nm lies above the direct gap, so the index there is the real part of a complex one, which we haven't tested and which can change fast with the wavelength. The mean index doesn't rise from 656 nm to 486, where it is 4.27 and 4.07, so it has no Abbe number.", "Sunlight (AM1.5G) offers 26.9 mA/cm² above the band gap of 1.56 eV, of which a film 500 nm thick on a mirror, with no reflection at its front, absorbs 19.4 by direct transitions. With only the radiative loss of a perfect absorber with that gap, a film's efficiency would be 22.4%.", "The remaining notes are on the crystal's structure and ground state.", "The crystal lies 27 meV per atom above another structure of this formula, one from the Materials Project in space group C2/m."]}, "run_times": {"this_property": ["HSE06 single point with band energies (16 atoms, 36 k-points, bands at 11 k-points): 43 s on 32 vCPUs (AMD EPYC).", "r²SCAN+rVV10 single point with independent-particle optics (16 atoms, 40 k-points, 211 bands, k·p interpolation between the k-points): 2.2 min on 4 vCPUs (AMD EPYC).", "r²SCAN+rVV10 single point with independent-particle optics (16 atoms, 40 k-points, 1 k-point for the optics, 46 empty bands): 59 s on 4 vCPUs (AMD EPYC).", "Together these used 36 vCPU-minutes."]}}